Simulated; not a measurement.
{"formula": "SrAgAs", "space_group": "P6_3/mmc", "property": "Seebeck coefficient against doping and temperature", "of": {"carriers": "holes"}, "method": {"name": "Boltzmann equation at a constant relaxation time, on r²SCAN's bands with spin–orbit coupling", "program": "The DFT code and BoltzTraP2 26.3.1", "known_error": "In our tests on six undoped semimetals at 300 K, it had the wrong sign in four, and missed the measured coefficients by 9 to 177 μV/K. In later tests with the DFT code on ScAs and WSi₂, whose bands overlap by over 1 eV, it had the right signs, and missed their small coefficients by up to 7 μV/K. In our tests on 18 doped crystals with gaps under 1 eV in r²SCAN, it missed 76 measured coefficients by 24 μV/K in the median, and nine in ten by under 100."}, "notes": ["BoltzTraP2 interpolated the bands from 68 k-points that symmetry leaves distinct, and misses further points near the edges by about 6 meV.", "The undoped values hang on the gap, and the coefficient above all on the assumption that electrons and holes have the same relaxation time.", "Each mass is that of one parabolic band with as many holes and the same conductivity or Seebeck coefficient. Those are of the holes alone, and count the undoped crystal's own among them.", "The values without an axis are for grains of all orientations side by side.", "While one sign of carrier conducts, the coefficient depends on how the relaxation time changes with energy, and not on its length. The second set of values has scattering in proportion to the density of states, which in doped crystals missed measurements by more, nearly always falling short, and sometimes had the wrong sign.", "The highest power factor is sought among the dopings of 10¹⁷ to 10²¹ per cm³ that give the coefficient the carriers' own sign, and leave the Fermi level within 0.5 eV of the gap.", "Doping only moves the Fermi level in the static crystal's bands, which is crude at 10²¹ per cm³. Phonon drag and polarons are left out, and whether the crystal can be so doped or so heated isn't calculated."], "caution": "Some of these results are doubtful; see the notes after them.", "values": {"net_doping_per_cm3": [1e+18, 1e+19, 1e+20, 1e+21], "seebeck_coefficient_microvolt_per_K": {"300 K": [184, 152, 56, null], "600 K": [-14, 211, 106, null], "900 K": [-20, 141, 146, null]}, "seebeck_coefficient_with_scattering_by_density_of_states_microvolt_per_K": {"300 K": [-61, 18, 25, null], "600 K": [-111, -75, 47, null], "900 K": [-80, -97, 37, null]}, "seebeck_coefficient_by_axis_microvolt_per_K": {"a": {"300 K": [179, 150, 56, null], "600 K": [-17, 209, 107, null], "900 K": [-21, 139, 147, null]}, "c": {"300 K": [266, 171, 51, null], "600 K": [46, 231, 98, null], "900 K": [3, 167, 133, null]}}, "conductivity_over_relaxation_time_1e18_per_ohm_m_s": {"300 K": [0.22, 1.3, 12, null], "600 K": [0.7, 1.3, 11, null], "900 K": [1.6, 1.9, 11, null]}, "conductivity_over_relaxation_time_by_axis_1e18_per_ohm_m_s": {"a": {"300 K": [0.31, 1.8, 16, null], "600 K": [0.99, 1.9, 16, null], "900 K": [2.3, 2.6, 15, null]}, "c": {"300 K": [0.035, 0.3, 2.7, null], "600 K": [0.11, 0.3, 2.5, null], "900 K": [0.3, 0.39, 2.3, null]}}, "undoped_seebeck_coefficient_microvolt_per_K": {"300 K": -117, "600 K": -74, "900 K": -41}, "undoped_seebeck_coefficient_with_scattering_by_density_of_states_microvolt_per_K": {"300 K": -155, "600 K": -95, "900 K": -76}, "undoped_seebeck_coefficient_by_axis_microvolt_per_K": {"a": {"300 K": -118, "600 K": -75, "900 K": -42}, "c": {"300 K": -79, "600 K": -41, "900 K": -22}}, "undoped_conductivity_over_relaxation_time_1e18_per_ohm_m_s": {"300 K": 0.18, "600 K": 0.79, "900 K": 1.7}, "undoped_conductivity_over_relaxation_time_by_axis_1e18_per_ohm_m_s": {"a": {"300 K": 0.26, "600 K": 1.1, "900 K": 2.3}, "c": {"300 K": 0.021, "600 K": 0.12, "900 K": 0.31}}, "undoped_carriers_of_each_sign_per_cm3": {"300 K": 1.5e+17, "600 K": 1.2e+18, "900 K": 4.4e+18}, "fermi_level_below_the_valence_band_top_eV": {"300 K": [0.0, 0.08, 0.24, null], "600 K": [-0.07, 0.03, 0.23, null], "900 K": [-0.1, -0.03, 0.2, null]}, "conductivity_mass_in_electron_masses": {"300 K": [0.15, 0.22, 0.24, null], "600 K": [0.21, 0.23, 0.25, null], "900 K": [0.24, 0.24, 0.27, null]}, "seebeck_mass_in_electron_masses": {"300 K": [0.16, 0.29, 0.41, null], "600 K": [0.31, 0.35, 0.42, null], "900 K": [0.38, 0.39, 0.43, null]}, "highest_power_factor_over_relaxation_time_1e10_W_per_m_K2_s": {"300 K": 4.5, "600 K": 13, "900 K": 23}, "doping_at_that_power_factor_per_cm3": {"300 K": 4e+19, "600 K": 8e+19, "900 K": 1e+20}, "seebeck_coefficient_at_that_power_factor_microvolt_per_K": {"300 K": 100, "600 K": 121, "900 K": 124}, "gap_of_these_bands_eV": 0.06}, "structure": {"cell": {"a": 4.537, "c": 8.379}, "sites": [["Sr", "2a", 0, 0, 0], ["Ag", "2c", "1/3", "2/3", 0.25], ["As", "2d", "1/3", "2/3", 0.75]], "relaxed_in": "r²SCAN", "starting_structure": "a measured one from the Crystallography Open Database"}, "ground_state": {"method": "r²SCAN", "program": "dft", "energy_above_hull_meV_per_atom": 0, "magnetic_order": "none"}, "notes_on_the_results": {"notes": ["The undoped crystal's own electrons and holes change the coefficient by 10 μV/K or more up to 10¹⁸ per cm³ at 300 K, up to 10¹⁹ at 600 K and up to 10¹⁹ at 900 K, and the second set's often at heavier doping and lower temperature too. Those values, of which some even have their sign reversed, hang on the gap, and on giving electrons and holes the same relaxation time. r²SCAN usually makes a gap too narrow. HSE06 gives these bands a gap of 0.32 eV.", "The bands have a gap of 0.06 eV, against a gap of 0.10 eV without spin–orbit coupling. A narrow gap or an overlap can change much with the method, and these results with it.", "Within 0.3 eV of their top, the valence bands have maxima at Γ (one valley) and at Γ (one valley, 0.09 eV lower).", "A null Seebeck coefficient at one doping is where the Fermi level would lie over 0.5 eV beyond the gap, which wasn't calculated.", "The remaining notes are on the crystal's structure and ground state.", "Learned potentials relaxed some other structures of this formula and put them higher, and DFT didn't calculate them, so one may still be lower.", "In r²SCAN, a gap as narrow as this crystal's is often half the real one, or less."]}, "run_times": {"this_property": ["r²SCAN+SOC single point with band energies, 2 runs (6 atoms, 196 k-points): 9 s (bands at 30 k-points) and 12 s (bands at 42 k-points) on 16 vCPUs (AMD EPYC).", "r²SCAN+SOC single point with band energies, 2 runs (6 atoms, 196 k-points, bands at 12 k-points): 16 to 17 s each on 4 vCPUs (AMD EPYC).", "BoltzTraP2, band interpolation and Boltzmann transport (6 atoms, 6 bands, 68 irreducible k-points): 12 s on 4 vCPUs (Intel Xeon).", "BoltzTraP2, band interpolation and search for valleys (6 atoms, 6 bands, 68 irreducible k-points): 8 s on 4 vCPUs (Intel Xeon).", "Together these used 9.1 vCPU-minutes."]}}